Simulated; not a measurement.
{"formula": "Ru5AlGe4", "space_group": "P4/mmm", "property": "relaxed structure and formation energy", "method": {"name": "r²SCAN", "program": "our DFT code", "known_error": "On alloys and other crystals with few anions or none in our tests, it missed measured formation enthalpies by 0.05 eV per atom and volumes by 1.5% on average. Its competing phases and elements may have used any of our builds. Put on one zero, their energies agreed within 0.13 meV per atom in nine of ten, but about one magnetic run in fifty ended in another state."}, "notes": ["A learned potential took the relaxation's first steps, and DFT finished it. No distortion of lower symmetry was looked for, except any that an order of spins or orbitals brings, so the crystal may be unstable against one.", "The hull is built from a list of measured and predicted phases of these elements, in the same method. Most of those were relaxed by a learned potential and then loosely by DFT, which in a few left the potential's cell as it was.", "In our tests the cohesive energies of 22 transition metals missed by 0.4 eV per atom on average, and a compound carries its elements' errors in proportion.", "The states at the Fermi level are averaged over about 0.1 eV.", "A label such as Ru1 counts that element's sites, in the structure's order.", "The formation energy is relative to hcp Ru, fcc Al and diamond Ge.", "Our list of phases has no other structure of this formula, so none was compared."], "values": {"formation_energy_eV_per_atom": -0.346, "energy_above_hull_meV_per_atom": 24, "cohesive_energy_eV_per_atom": 5.4, "band_gap_eV": 0.0, "states_at_fermi_level_per_eV_per_atom": 0.19, "unenhanced_sommerfeld_coefficient_mJ_per_K2_per_mol_of_atoms": 0.46, "density_g_per_cm3": 10.12, "volume_Å3_per_atom": 13.51, "magnetic_order": "none", "dimensions_of_bonding": 3, "is_polar": false, "nearest_neighbours_Å": {"Ru–Ge": 2.54, "Ru–Al": 2.62}, "neighbours": {"Ru1": "8 Ge at 2.61 Å and 6 Ru (2 at 2.99 and 4 at 3.00 Å)", "Ru2": "8 Ge (4 at 2.58 and 4 at 2.64 Å) and 6 Ru (1 at 2.97, 1 at 2.99 and 4 at 3.00 Å)", "Ru3": "4 Ge at 2.54 Å, 4 Al at 2.62 Å and 6 Ru (1 at 2.97, 4 at 3.00 and 1 at 3.07 Å)", "Al": "8 Ru at 2.62 Å, 2 Ge at 2.93 Å and 4 Al at 3.00 Å", "Ge1": "8 Ru (4 at 2.58 and 4 at 2.61 Å) and 6 Ge (4 at 3.00, 1 at 3.04 and 1 at 3.05 Å)", "Ge2": "8 Ru (4 at 2.54 and 4 at 2.64 Å), 1 Al at 2.93 Å and 5 Ge (4 at 3.00 and 1 at 3.05 Å)"}, "lowest_mixture_of_other_formulas": [{"formula": "Ru2Ge3", "space_group": "Pbcn", "share_of_atoms": 0.583, "formation_energy_eV_per_atom": -0.326, "structure_is_from": "the Materials Project"}, {"formula": "Ru3Al2Ge", "space_group": "Cmmm", "share_of_atoms": 0.3, "formation_energy_eV_per_atom": -0.599, "structure_is_from": "Alexandria"}, {"formula": "Ru", "share_of_atoms": 0.117}], "energy_above_that_mixture_meV_per_atom": 24}, "structure": {"cell": {"a": 3.002, "c": 14.986}, "sites": [["Ru", "1a", 0, 0, 0], ["Ru", "2g", 0, 0, 0.1997], ["Ru", "2g", 0, 0, 0.3977], ["Al", "1d", 0.5, 0.5, 0.5], ["Ge", "2h", 0.5, 0.5, 0.1013], ["Ge", "2h", 0.5, 0.5, 0.3048]], "relaxed_in": "r²SCAN", "before_relaxation": {"source": "a calculated one from the Alexandria database", "space_group": "P4/mmm", "cell": {"a": 3.033, "c": 15.114}, "sites": [["Ru", "1a", 0, 0, 0], ["Ru", "2g", 0, 0, 0.1998], ["Ru", "2g", 0, 0, 0.3982], ["Al", "1d", 0.5, 0.5, 0.5], ["Ge", "2h", 0.5, 0.5, 0.1014], ["Ge", "2h", 0.5, 0.5, 0.3048]]}}, "repeats": [{"of": "relaxation and ground state", "report": ["VASP relaxed Ru₅AlGe₄ again in r²SCAN, from our DFT code's structure but with its own starting spins, with VASP's own PAW files and energies of the elements. Our DFT code's values are in brackets.", "It has space group P4/mmm, with a = 3.003 Å (3.002 Å), c = 14.976 Å (14.986 Å), and no atom shifted by more than 0.002 Å within the cell.", "Formation energy: −0.345 eV per atom (−0.346).", "Volume: 13.50 Å³ per atom (13.51).", "Gap: 0.00 eV (0.00)."], "run_times": {"this_calculation": ["The learned potential PET-OMat, finite-difference Hessian to precondition DFT's relaxation, 2 runs (10 atoms): 9 to 10 s each on 4 vCPUs (AMD EPYC)."]}}], "notes_on_the_results": {"notes": ["The relaxed crystal is itself among the listed phases, one from Alexandria.", "No lower state came from starting with parallel spins."]}, "run_times": {"relaxation_and_ground_state": ["The learned potential PET-MAD, first guess at the structure, which DFT may not use (10 atoms): 9 s on 4 vCPUs (Intel Xeon).", "Our DFT code, r²SCAN single point, 5 runs (10 atoms): from 8 s (288 k-points, light settings) to 20 s (288 k-points, spin-polarised, light settings) on 4 vCPUs, summing to 79 s.", "Our DFT code, r²SCAN relaxation (10 atoms, 288 k-points, 4 steps): 16 s on 4 vCPUs (AMD EPYC).", "Our DFT code, r²SCAN relaxation (10 atoms, 676 k-points, 5 steps): 7 s on 16 vCPUs (AMD EPYC).", "Our DFT code, r²SCAN single point with band energies (10 atoms, 324 k-points, bands at 169 k-points): 11 s on 16 vCPUs (AMD EPYC).", "Together these used 12 vCPU-minutes."]}}